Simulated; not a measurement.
{"formula": "Rh4AuIn5", "space_group": "P4/mmm", "property": "optical response and colour of a metal", "method": {"name": "r²SCAN", "program": "dft", "known_error": "In our tests on 21 metals, its reflectance near 633 nm missed the measured one by 4 percentage points in the median, but by 19 to 28 in copper, TiN and AuAl₂, and in an earlier test by 38 in VN."}, "notes": ["The spectrum is that of independent particles, without local fields or spin–orbit coupling. The free electrons' damping isn't calculated, but taken as 0.1 eV. The transitions between bands are smeared by 0.1 eV, and their lifetimes, which would smooth peaks and dips, are left out.", "A reflectance is a flat surface's at normal incidence, and the colour is that of its mirror reflection in daylight. They and ε are means over polarisations. The film is free-standing and has that mean ε, and the sunlight is AM1.5G. The sphere is far smaller than the wavelength, and a value for a range is a mean over photon energy.", "The lowest plasmon is taken as the first energy at which ε₁ rises through zero with an ε₂ under 2, or under 5 if that zero is sharp. The strongest peak of energy loss can lie far higher. Over 8 eV ε₁ often grazes zero, so the plasmon can be many eV wide, and another zero could have counted. Its energy hasn't been tested against measurement."], "values": {"unscreened_plasma_energy_of_free_electrons_eV": 5.08, "least_unscreened_plasma_energy_over_polarisations_eV": 4.91, "polarisation_of_plasmon_and_onset": "none, as they are those of the mean ε", "lowest_plasmon_eV": 12.92, "interband_onset_eV": null, "reflectance_percent": {"450 nm": 45, "550 nm": 51, "633 nm": 53, "650 nm": 53}, "permittivity_at_633_nm": {"ε1": -2.8, "ε2": 15}, "interband_ε2": {"0.5 eV": 45, "0.75 eV": 35, "1 eV": 29, "1.25 eV": 22, "1.5 eV": 17, "2 eV": 15, "3 eV": 10, "5 eV": 9.9}, "plasmonic_quality_−ε1/ε2_at_633_nm": 0.18, "colour_CIELAB": {"L*": 77, "a*": -1, "b*": 6, "C*": 6}, "sunlight_absorbed_by_an_opaque_piece_percent": 40, "daylight_through_a_10_nm_film_percent": 31, "width_of_hyperbolic_range_eV": 0.0, "absorption_of_a_small_sphere_in_water_um2_per_um3": {"400 to 700 nm": 21, "700 to 1350 nm": 6.4}, "mean_interband_ε2_from_800_to_2500_nm": 28}, "structure": {"cell": {"a": 3.154, "c": 17.194}, "sites": [["Rh", "2g", 0, 0, 0.2108], ["Rh", "2g", 0, 0, 0.4043], ["Au", "1a", 0, 0, 0], ["In", "1d", 0.5, 0.5, 0.5], ["In", "2h", 0.5, 0.5, 0.1144], ["In", "2h", 0.5, 0.5, 0.3075]], "relaxed_in": "r²SCAN", "starting_structure": "a calculated one from the Alexandria database"}, "ground_state": {"method": "r²SCAN", "program": "dft", "energy_above_hull_meV_per_atom": 39, "magnetic_order": "none"}, "notes_on_the_results": {"notes": ["The free electrons' plasma energy is 5.08 eV (4.9 across c and 5.4 along c). The mean ε₁ first rises through zero at 3.65 eV, but with an ε₂ of 7.3 that is too damped to count as a plasmon. The lowest zero that is sharp, or has little loss, is the plasmon at 12.92 eV.", "Up to 8 eV, the mean ε₂ of the transitions between bands has a local peak of 10 at 5.1 eV. It is already over 1 at 0.3 eV, the lowest energy that is looked at, so no onset is given. A clear window, in which it stays under 1 just above the plasmon, is looked for only where the plasmon lies under 5 eV.", "At 633 nm, depending on the polarisation, it reflects 51% across c and 58% along c, a contrast of 7 points.", "Between 0.5 and 5 eV, a small sphere of it in water absorbs with its most prominent peak at 3.76 eV, where its cross-section for each volume is 44 μm² per μm³ and ε is −0.39 + 7.0i for the polarisation that absorbs most. The sphere's plasmon needs ε₁ near −3.5 and a small ε₂.", "From 3.55 eV to 3.84 eV, ε₁ is negative for one polarisation and positive for another, and that is the widest of several such stretches. But to count as hyperbolic it has to be larger in size than ε₂ in both, and no such range is 0.05 eV wide. Within that stretch it comes nearest at 3.71 eV, where ε is 0.65 + 7.2i across c and −0.63 + 7.1i along c."]}, "run_times": {"this_property": ["r²SCAN single point with independent-particle optics (10 atoms, 392 k-points, 149 bands, k·p interpolation between the k-points): 2.3 min on 4 vCPUs (AMD EPYC)."]}}